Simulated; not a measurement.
{"formula": "Sn2Sb2Se5", "space_group": "P-3m1", "property": "Mössbauer parameters", "of": {"nucleus": "121Sb"}, "method": {"name": "r²SCAN+rVV10", "program": "dft", "known_error": "In our tests its isomer shifts missed 16 measured ones by 0.5 mm/s on average, and its quadrupole couplings missed 83 measured ones of various elements, three of them Sb's, by 10% in the median."}, "notes": ["The parameters are for atoms at rest. Velocities are for the γ ray of 37.13 keV. The coupling is eQVzz, for the ground level's tabulated quadrupole moment Q of −543 mb (Stone, IAEA, INDC(NDS)-0833, 2021).", "The isomer shift is against InSb, from the density at the nucleus by a straight line that is fitted to the measured shifts of 16 sites. In our tests that line put InSb itself at +0.47 mm/s, and not at zero. How well it ranks similar crystals hasn't been tested.", "Spin–orbit coupling is left out, which can move the gradients at and beside Sn and Sb. In our tests it moved some heavy elements' by next to nothing, and Bi's in Bi₂Se₃ by over half.", "The remaining notes are on the crystal's structure and ground state.", "The ground state's two gaps alone don't show whether spin–orbit coupling has inverted the bands."], "caution": "The crystal's structure or ground state is in some doubt; see the notes after the results.", "values": {"sites": {"Sb": {"isomer_shift_mm_per_s": -7.21, "quadrupole_coupling_mm_per_s": 1.15, "Vzz_1e21_V_per_m2": -2.63, "asymmetry": 0, "Vzz_axis": "along c"}}}, "structure": {"cell": {"a": 4.113, "c": 16.597}, "sites": [["Sn", "2d", "1/3", "2/3", 0.1087], ["Sb", "2c", 0, 0, 0.3274], ["Se", "1a", 0, 0, 0], ["Se", "2d", "1/3", "2/3", 0.4166], ["Se", "2d", "1/3", "2/3", 0.7857]], "relaxed_in": "r²SCAN+rVV10", "starting_structure": "a calculated one, made by putting other elements into a structure from the Materials Project or the Crystallography Open Database and relaxing it with the learned potential PET-OMat"}, "ground_state": {"method": "r²SCAN+rVV10", "program": "dft", "energy_above_hull_meV_per_atom": 30, "magnetic_order": "none"}, "notes_on_the_results": {"notes": ["By Löwdin's projections, Sb's valence shell holds 1.93 s and 2.48 p electrons, of which the p orbital along the axis of Vzz holds 0.84 electrons, and the two across it 0.82 each on average. These counts move charge from anions to cations, so they compare only between sites with like neighbours, and to about 0.03 electron. In our tests an imbalance of under 0.2 electron followed the gradient poorly. In a few test crystals an s electron was worth about −19 mm/s of shift, and a p electron +1.", "The remaining notes are on the crystal's structure and ground state.", "In r²SCAN+rVV10, a gap as narrow as this crystal's is often half the real one, or less."]}, "run_times": {"this_property": ["r²SCAN+rVV10 single point with electric field gradients (9 atoms, 225 k-points): 22 s on 4 vCPUs (AMD EPYC).", "r²SCAN+rVV10 single point (9 atoms, 225 k-points): 22 s on 4 vCPUs (AMD EPYC).", "Together these used 2.9 vCPU-minutes."]}}